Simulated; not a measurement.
{"formula": "Ag3Sc3SnSe8", "space_group": "R-3m", "property": "Bader charges", "method": {"name": "r²SCAN, with Bader's analysis of the density", "program": "our DFT code", "known_error": "In our tests on over 100 crystals, our DFT code's and VASP's mean charges of an element differed by 0.01 e in the median, and by about 0.3 e at most, in perchlorates, where our DFT code's match a calculation with all the electrons."}, "notes": ["Sites are numbered by element in the order of the structure's list, and are given only where an element's atoms differ by 0.05 e or more.", "A Bader charge is not an oxidation state: in a salt it's usually smaller, and in an alloy it also counts how the atoms share the space.", "Our own script averages the atoms' charges, and gives any maximum of the density on a bond between two like atoms of a non-metal or metalloid to those atoms.", "Electrons between the atoms, as in an electride, count as an atom's unless the density has a maximum there.", "The values leave out spin–orbit coupling.", "The remaining notes are on the crystal's structure and ground state.", "r²SCAN puts Cu's and Ag's filled d levels too high, so such a compound's gap is typically 0.6 to 1.1 eV too narrow, and can close."], "values": {"mean_charges_e": {"Ag": 0.46, "Sc": 1.81, "Sn": 1.39, "Se": -1.02}, "charges_of_unlike_sites_e": {"Se1": -1.14, "Se2": -0.99}, "mean_basin_volumes_Å3": {"Ag": 19.6, "Sc": 10.9, "Sn": 16.6, "Se": 30.3}}, "structure": {"cell": {"a": 7.81, "c": 19.923}, "sites": [["Ag", "9d", 0.5, 0, 0.5], ["Sc", "9e", 0.5, 0, 0], ["Sn", "3a", 0, 0, 0], ["Se", "6c", 0, 0, 0.2582], ["Se", "18h", 0.1678, 0.8322, 0.589]], "relaxed_in": "r²SCAN", "starting_structure": "a calculated one from the Alexandria database"}, "ground_state": {"method": "r²SCAN", "program": "our DFT code", "energy_above_hull_meV_per_atom": 41, "magnetic_order": "none"}, "run_times": {"this_property": ["Our DFT code, r²SCAN single point with Bader charges (15 atoms, 320 k-points): 17 s on 16 vCPUs (AMD EPYC)."]}}